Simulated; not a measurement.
{"formula": "Nb14MoPd", "space_group": "P4/mmm", "property": "optical response and colour of a metal", "method": {"name": "r²SCAN", "program": "dft", "known_error": "In our tests on 21 metals, its reflectance near 633 nm missed the measured one by 4 percentage points in the median, but by 19 to 28 in copper, TiN and AuAl₂, and in an earlier test by 38 in VN."}, "notes": ["The spectrum is that of independent particles, without local fields or spin–orbit coupling. The free electrons' damping isn't calculated, but taken as 0.1 eV. The transitions between bands are smeared by 0.1 eV, and their lifetimes, which would smooth peaks and dips, are left out.", "A reflectance is a flat surface's at normal incidence, and the colour is that of its mirror reflection in daylight. They and ε are means over polarisations. The film is free-standing and has that mean ε, and the sunlight is AM1.5G. The sphere is far smaller than the wavelength, and a value for a range is a mean over photon energy.", "The lowest plasmon is taken as the first energy at which ε₁ rises through zero with an ε₂ under 2, or under 5 if that zero is sharp. The strongest peak of energy loss can lie far higher. Over 8 eV ε₁ often grazes zero, so the plasmon can be many eV wide, and another zero could have counted. Its energy hasn't been tested against measurement."], "values": {"unscreened_plasma_energy_of_free_electrons_eV": 6.36, "least_unscreened_plasma_energy_over_polarisations_eV": 6.26, "polarisation_of_plasmon_and_onset": "none, as they are those of the mean ε", "lowest_plasmon_eV": 11.25, "interband_onset_eV": null, "reflectance_percent": {"450 nm": 58, "550 nm": 64, "633 nm": 67, "650 nm": 68}, "permittivity_at_633_nm": {"ε1": -12, "ε2": 28}, "interband_ε2": {"0.5 eV": 74, "0.75 eV": 57, "1 eV": 47, "1.25 eV": 43, "1.5 eV": 36, "2 eV": 27, "3 eV": 17, "5 eV": 17}, "plasmonic_quality_−ε1/ε2_at_633_nm": 0.42, "colour_CIELAB": {"L*": 84, "a*": 1, "b*": 6, "C*": 6}, "sunlight_absorbed_by_an_opaque_piece_percent": 30, "daylight_through_a_10_nm_film_percent": 17, "width_of_hyperbolic_range_eV": 0.0, "absorption_of_a_small_sphere_in_water_um2_per_um3": {"400 to 700 nm": 12, "700 to 1350 nm": 3.1}, "mean_interband_ε2_from_800_to_2500_nm": 49}, "structure": {"cell": {"a": 6.546, "c": 6.567}, "sites": [["Nb", "1a", 0, 0, 0], ["Nb", "1c", 0.5, 0.5, 0], ["Nb", "2e", 0, 0.5, 0.5], ["Nb", "2f", 0, 0.5, 0], ["Nb", "8r", 0.2468, 0.2468, 0.2516], ["Mo", "1b", 0, 0, 0.5], ["Pd", "1d", 0.5, 0.5, 0.5]], "relaxed_in": "r²SCAN", "starting_structure": "a calculated one from the Alexandria database"}, "ground_state": {"method": "r²SCAN", "program": "dft", "energy_above_hull_meV_per_atom": 3, "magnetic_order": "none"}, "notes_on_the_results": {"notes": ["The free electrons' plasma energy is 6.36 eV (6.4 across c and 6.3 along c). With the transitions between bands, the lowest plasmon lies at 11.25 eV, where the mean ε₁ rises through zero and ε₂, with the free electrons' part, is 1.4.", "Up to 8 eV, the mean ε₂ of the transitions between bands has a local peak of 21 at 4.7 eV. It is already over 1 at 0.3 eV, the lowest energy that is looked at, so no onset is given. A clear window, in which it stays under 1 just above the plasmon, is looked for only where the plasmon lies under 5 eV.", "The absorption of a small sphere of it in water has no strong, clear peak between 0.5 and 5 eV, but rises to 29 μm² per μm³ by 5 eV. The sphere's plasmon needs ε₁ near −3.5 and a small ε₂.", "From 3.96 eV to 4.01 eV, ε₁ is negative for one polarisation and positive for another. But to count as hyperbolic it has to be larger in size than ε₂ in both, and no such range is 0.05 eV wide. Within that stretch it comes nearest at 4.00 eV, where ε is 0.03 + 16i across c and −0.94 + 16i along c."]}, "run_times": {"this_property": ["r²SCAN single point with independent-particle optics (16 atoms, 250 k-points, 275 bands, k·p interpolation between the k-points): 3.8 min on 4 vCPUs (AMD EPYC)."]}}